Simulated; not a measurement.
{"material": "amorphous Fe₄₆Ni₃₈Hf₁₆", "nominal_atomic_percent": {"Fe": 46.0, "Hf": 16.0, "Ni": 38.0}, "how_its_cells_were_made": "The learned potential PET-OMat-S 1.0 cooled 4 melts of about 100 atoms (starting temperature 1900 to 2000 K) at 15 to 16 K/ps, with its pressure corrected to DFT's, to 45% of their starting temperature, and then to 300 K in a few ps. VASP, in r²SCAN at one k-point, with collinear spin from a ferromagnetic start, then relaxed each glass's atoms and volume at 0 K. So fast a quench leaves more disorder than a real glass has, and the composition may really crystallise or unmix.", "cell": "Number 4 of 4. One cell's values scatter about the glass's.", "atoms_in_the_cell": {"Fe": 46, "Hf": 16, "Ni": 38}, "structure": {"method": "A learned potential's quench, relaxed in r²SCAN by VASP.", "cubic_cell_side_angstrom": 10.885, "positions_angstrom": {"Fe": [[8.13, 9.34, 0.06], [3.79, 2.79, 7.88], [2.58, 4.2, 0.64], [4.52, 5.42, 1.27], [0.02, 8.65, 7.8], [7.05, 0.98, 0.51], [6.37, 9.81, 9.41], [6.04, 6.08, 6.87], [1.68, 10.22, 7.02], [9.49, 0.4, 10.86], [6.82, 4.46, 0.77], [5.27, 2.42, 5.29], [5.78, 4.16, 3.14], [6.05, 0.88, 3.15], [7.66, 2.58, 2.35], [5.52, 1.11, 7.67], [9.04, 9.84, 8.78], [3.3, 4.03, 3.07], [5.52, 0.06, 5.37], [4.95, 0.71, 9.99], [3.12, 10.72, 0.52], [2.23, 7.49, 7.11], [1.51, 10.16, 2.9], [4.62, 4.75, 5.27], [8.95, 7.39, 9.72], [0.72, 3.0, 4.83], [6.43, 6.56, 2.29], [2.04, 9.07, 9.19], [3.42, 0.98, 6.41], [1.0, 3.81, 2.4], [8.68, 6.68, 1.26], [7.21, 10.2, 7.11], [8.12, 10.81, 2.34], [0.83, 8.97, 5.17], [8.13, 5.05, 3.02], [8.09, 3.44, 8.26], [7.63, 0.91, 9.01], [10.78, 8.79, 10.32], [0.45, 7.76, 3.04], [8.76, 5.03, 10.22], [9.54, 3.94, 1.42], [8.37, 1.38, 4.42], [6.26, 2.73, 9.65], [10.06, 9.3, 1.7], [2.74, 8.2, 3.47], [5.72, 9.98, 1.07]], "Hf": [[2.89, 6.84, 10.25], [10.57, 1.25, 2.56], [1.9, 5.77, 4.69], [8.76, 7.51, 4.18], [9.08, 6.02, 7.36], [4.58, 4.6, 9.62], [0.49, 2.54, 10.6], [4.78, 2.43, 1.25], [6.18, 7.28, 10.66], [1.21, 2.23, 7.57], [4.43, 9.42, 7.41], [7.53, 4.01, 5.35], [5.47, 8.71, 3.79], [3.11, 1.5, 3.88], [9.86, 0.24, 6.5], [0.24, 5.9, 0.31]], "Ni": [[0.55, 6.48, 8.68], [3.98, 10.41, 2.66], [6.43, 6.22, 4.59], [9.98, 5.11, 5.12], [3.17, 9.86, 5.05], [1.08, 0.57, 5.03], [2.18, 1.8, 1.57], [1.7, 8.47, 1.03], [4.17, 7.96, 1.51], [7.66, 9.98, 4.64], [4.27, 6.32, 3.45], [7.52, 8.62, 2.19], [8.6, 2.65, 10.64], [9.76, 3.11, 6.48], [6.93, 5.46, 8.91], [9.77, 1.78, 8.62], [3.4, 5.32, 7.27], [3.11, 2.35, 10.11], [1.92, 4.41, 9.15], [7.52, 1.75, 6.59], [2.26, 6.21, 2.02], [2.83, 3.39, 5.74], [5.87, 3.72, 7.35], [4.68, 7.12, 8.45], [8.96, 8.67, 6.43], [4.2, 7.25, 5.75], [0.46, 0.04, 9.02], [0.04, 7.04, 5.99], [4.22, 9.1, 10.14], [10.0, 10.04, 4.03], [7.21, 7.91, 8.22], [0.83, 10.78, 0.58], [10.42, 4.15, 8.77], [0.89, 4.8, 6.85], [10.53, 5.63, 2.91], [6.56, 8.23, 5.97], [9.59, 3.29, 3.74], [2.98, 0.39, 8.74]]}}, "density": {"method": "The volume that VASP's r²SCAN gave after the learned potential's quench.", "known_error": "Against 31 measured amorphous metals it was 3% high on average, and its root-mean-square error in a change was 9%.", "g_per_cm3": 9.86}}